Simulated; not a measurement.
{"formula": "Tb3Ga5O12", "space_group": "Ia-3d", "property": "electric field gradients and quadrupole couplings", "method": {"name": "r²SCAN", "program": "our DFT code", "known_error": "In our tests on 74 crystals, 83 quadrupole couplings of various elements lay typically 10% from the measured ones, and within 25% four times in five, though small ones can be far off."}, "notes": ["The gradients are for atoms at rest. Vzz is the tensor's principal value of largest size. A coupling is the size of eQVzz/h, for the isotope's tabulated quadrupole moment Q (Stone, IAEA, INDC(NDS)-0833, 2021). A site's number counts its element's sites in the structure's order.", "Any hyperfine field from the 4f moments of Tb is left out.", "The remaining notes are on the crystal's structure and ground state.", "Tb is calculated as trivalent, with its 4f electrons held in the core, so their moment and levels are left out. Its PAW file is pslibrary's, regenerated with an added f projector that was set by agreement with VASP.", "Tb's filled 4f level can really lie above the anions' bands, and narrow the gap greatly.", "The gap in r²SCAN is usually too narrow, unless a real 4f level lies inside it."], "caution": "Some of these results are doubtful; see the notes after them.", "values": {"sites": {"Tb": {"Vzz_1e21_V_per_m2": null}, "Ga1": {"Vzz_1e21_V_per_m2": -1.07, "asymmetry": 0.0, "Vzz_axis": "along ⟨111⟩", "isotope": "69Ga", "quadrupole_coupling_size_MHz": 4.43, "highest_NQR_line_MHz": 2.22}, "Ga2": {"Vzz_1e21_V_per_m2": -4.17, "asymmetry": 0.0, "Vzz_axis": "along ⟨100⟩", "isotope": "69Ga", "quadrupole_coupling_size_MHz": 17.2, "highest_NQR_line_MHz": 8.61}, "O": {"Vzz_1e21_V_per_m2": 6.05, "asymmetry": 0.64, "isotope": "17O", "quadrupole_coupling_size_MHz": 3.75, "highest_NQR_line_MHz": 1.05}}}, "structure": {"cell": {"a": 12.304}, "sites": [["Tb", "24c", 0.125, 0, 0.25], ["Ga", "16a", 0, 0, 0], ["Ga", "24d", 0.375, 0, 0.25], ["O", "96h", 0.028, 0.0551, 0.6497]], "relaxed_in": "r²SCAN", "starting_structure": "a calculated one from the Materials Project"}, "ground_state": {"method": "r²SCAN", "program": "our DFT code", "energy_above_hull_meV_per_atom": 0, "magnetic_order_without_4f_moments": "none"}, "notes_on_the_results": {"notes": ["In 10²¹ V/m², Vzz comes out as −8.5 (asymmetry 0.89) at Tb. That isn't given as a value, since the 4f electrons are frozen as a round shell, which leaves out their own gradient.", "By Löwdin's projections, Ga1's p orbital along the axis of Vzz holds 0.45 electrons, and the two across it 0.43 each on average; Ga2's p orbital along the axis of Vzz holds 0.47 electrons, and the two across it 0.42 each on average. These counts move charge from anions to cations, so they compare only between sites with like neighbours, and to about 0.03 electron. In our tests an imbalance of under 0.2 electron followed the gradient poorly.", "Where the asymmetry is near 1, Vzz's sign and axis say little."]}, "run_times": {"this_property": ["Our DFT code, r²SCAN single point with electric field gradients (80 atoms, 4×4×4 k-mesh): 42 s on 16 vCPUs (Intel Xeon).", "Our DFT code, r²SCAN single point (80 atoms, 4×4×4 k-mesh): 63 s on 16 vCPUs (Intel Xeon).", "Together these used 28 vCPU-minutes."]}}